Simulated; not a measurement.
{"formula": "NbSe3", "space_group": "P2_1/m", "property": "the elastic constants, and the bulk, shear and Young's moduli", "method": {"name": "small strains, starting from the crystal as relaxed in revPBE+D3", "program": "our DFT code", "run_in": "revPBE+D3", "as_run": ["Our DFT code strained the relaxed crystal, in revPBE+D3."], "in_general": "The cell is strained slightly along each independent direction, its atoms are relaxed, and the elastic constants are read from the stresses, in the ground state's own method and magnetic order. The moduli are Hill's means for a dense polycrystal at 0 K. They say how a perfect crystal gives at first, and nothing of when it yields or breaks. Our DFT code, VASP or ABINIT gives the forces and stresses, and our own scripts fit the constants to them. Outside our DFT code they also relax the atoms, and they correct VASP's stress for its cutoff."}, "notes": ["Our DFT code strained the relaxed crystal, in revPBE+D3."], "caution": "Some of these results are doubtful; see the notes after them.", "values": {"bulk_modulus_in_GPa": 63, "shear_modulus_in_GPa": 37, "Young's_modulus_in_GPa": 94}, "structure": {"cell": {"a": 9.745, "b": 3.43, "c": 15.143, "beta": 107.37}, "sites": [["Nb", "2e", 0.04, 0.25, 0.3808], ["Nb", "2e", 0.326, 0.25, 0.0374], ["Nb", "2e", 0.3935, 0.25, 0.7062], ["Se", "2e", 0.1272, 0.25, 0.5673], ["Se", "2e", 0.3927, 0.25, 0.2264], ["Se", "2e", 0.4626, 0.25, 0.904], ["Se", "2e", 0.5704, 0.25, 0.4166], ["Se", "2e", 0.7434, 0.25, 0.5863], ["Se", "2e", 0.7794, 0.25, 0.2506], ["Se", "2e", 0.8352, 0.25, 0.0813], ["Se", "2e", 0.8522, 0.25, 0.9247], ["Se", "2e", 0.9325, 0.25, 0.7435]], "relaxed_in": "revPBE+D3", "starting_structure": "a measured one from the Crystallography Open Database"}, "notes_on_the_results": {"notes": ["Elastic constants in GPa (atoms relaxed under strains of about 2%, x along a and y in the plane of a and b): C₁₁ = 92.4, C₁₂ = 28.7, C₁₃ = 41.1, C₂₂ = 162, C₂₃ = 29.2, C₃₃ = 133, C₄₄ = 37.9, C₅₅ = 36.6, C₆₆ = 31.8, C₁₅ = 1.2, C₂₅ = 4.0, C₃₅ = 17.1, C₄₆ = 14.3.", "A polycrystal, by Hill's mean: bulk modulus 63.3 GPa, shear modulus 37.3 GPa, Young's modulus 93.6 GPa, Poisson's ratio 0.25.", "A strain moves atoms by up to 0.11 Å, so a constant may depend on the strain's size."]}, "run_times": {"this_calculation": ["Our DFT code, revPBE+D3 relaxation in a fixed cell for the elastic constants, 19 runs (24 atoms, 360 k-points): from 2.1 min (5 steps) to 10 min (8 steps) on 16 vCPUs, summing to 2.1 h.", "Our DFT code, revPBE+D3 single point for the elastic constants (24 atoms, 360 k-points): 1.9 min on 16 vCPUs (Intel Xeon).", "Together these used 34 vCPU-hours."]}}